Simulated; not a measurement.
{"formula": "YPd4Zn3", "space_group": "R-3m", "property": "Bader charges", "method": {"name": "r²SCAN, with Bader's analysis of the density", "program": "our DFT code", "known_error": "In our tests on over 100 crystals, our DFT code's and VASP's mean charges of an element differed by 0.01 e in the median, and by about 0.3 e at most, in perchlorates, where our DFT code's match a calculation with all the electrons."}, "notes": ["Sites are numbered by element in the order of the structure's list, and are given only where an element's atoms differ by 0.05 e or more.", "A Bader charge is not an oxidation state: in a salt it's usually smaller, and in an alloy it also counts how the atoms share the space.", "Our own script averages the atoms' charges, and gives any maximum of the density on a bond between two like atoms of a non-metal or metalloid to those atoms.", "Electrons between the atoms, as in an electride, count as an atom's unless the density has a maximum there."], "values": {"mean_charges_e": {"Y": 1.75, "Pd": -0.71, "Zn": 0.36}, "charges_of_unlike_sites_e": {"Pd1": -0.52, "Pd2": -0.89, "Zn1": 0.49, "Zn2": 0.3}, "mean_basin_volumes_Å3": {"Y": 14.2, "Pd": 19.1, "Zn": 12.5}}, "structure": {"cell": {"a": 4.373, "c": 23.191}, "sites": [["Y", "3a", 0, 0, 0], ["Pd", "6c", 0, 0, 0.1287], ["Pd", "6c", 0, 0, 0.3935], ["Zn", "3b", 0, 0, 0.5], ["Zn", "6c", 0, 0, 0.2444]], "relaxed_in": "r²SCAN", "starting_structure": "a calculated one from the Alexandria database"}, "ground_state": {"method": "r²SCAN", "program": "our DFT code", "energy_above_hull_meV_per_atom": 62, "magnetic_order": "none"}, "run_times": {"this_property": ["Our DFT code, r²SCAN single point with Bader charges (8 atoms, 864 k-points): 27 s on 4 vCPUs (AMD EPYC)."]}}